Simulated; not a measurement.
{"formula": "Au4GaSnSb2", "space_group": "I4/mmm", "property": "Mössbauer parameters", "of": {"nucleus": "121Sb"}, "method": {"name": "r²SCAN", "program": "dft", "known_error": "In our tests its isomer shifts missed 16 measured ones by 0.5 mm/s on average, and its quadrupole couplings missed 83 measured ones of various elements, three of them Sb's, by 10% in the median."}, "notes": ["The parameters are for atoms at rest. Velocities are for the γ ray of 37.13 keV. The coupling is eQVzz, for the ground level's tabulated quadrupole moment Q of −543 mb (Stone, IAEA, INDC(NDS)-0833, 2021).", "The isomer shift is against InSb, from the density at the nucleus by a straight line that is fitted to the measured shifts of 16 sites. In our tests that line put InSb itself at +0.47 mm/s, and not at zero. How well it ranks similar crystals hasn't been tested.", "Spin–orbit coupling is left out, which can move the gradients at and beside Au, Sn and Sb. In our tests it moved some heavy elements' by next to nothing, and Bi's in Bi₂Se₃ by over half."], "values": {"sites": {"Sb": {"isomer_shift_mm_per_s": -1.56, "quadrupole_coupling_mm_per_s": -1.5, "Vzz_1e21_V_per_m2": 3.42, "asymmetry": 0.0, "Vzz_axis": "along c (towards a neighbouring Au)"}}}, "structure": {"cell": {"a": 5.618, "c": 11.299}, "sites": [["Au", "4c", 0, 0.5, 0], ["Au", "4e", 0, 0, 0.2373], ["Ga", "2a", 0, 0, 0], ["Sn", "2b", 0, 0, 0.5], ["Sb", "4d", 0, 0.5, 0.25]], "relaxed_in": "r²SCAN", "starting_structure": "a calculated one from the Alexandria database"}, "ground_state": {"method": "r²SCAN", "program": "dft", "energy_above_hull_meV_per_atom": 59, "magnetic_order": "none"}, "notes_on_the_results": {"notes": ["By Löwdin's projections, Sb's valence shell holds 1.83 s and 3.38 p electrons, of which the p orbital along the axis of Vzz holds 1.11 electrons, and the two across it 1.13 each on average. These counts move charge from anions to cations, so they compare only between sites with like neighbours, and to about 0.03 electron. In our tests an imbalance of under 0.2 electron followed the gradient poorly. In a few test crystals an s electron was worth about −19 mm/s of shift, and a p electron +1.", "The remaining notes are on the crystal's structure and ground state.", "The crystal's relaxation began in space group Fmmm with 8 atoms in the primitive cell, and ended within 0.03 Å of the higher symmetry of space group I4/mmm."]}, "run_times": {"this_property": ["r²SCAN single point with electric field gradients, 2 runs (8 atoms): 10 s (1,024 k-points) and 16 s (2,304 k-points) on 16 vCPUs (AMD EPYC).", "r²SCAN single point (8 atoms, 600 k-points): 36 s on 4 vCPUs (AMD EPYC).", "Together these used 9.3 vCPU-minutes."]}}